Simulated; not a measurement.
{"formula": "NaUBr6", "space_group": "C2", "property": "Bader charges", "method": {"name": "r²SCAN+U (U = 1 eV on uranium), with Bader's analysis of the density", "program": "our DFT code", "known_error": "In our tests on over 100 crystals, our DFT code's and VASP's mean charges of an element differed by 0.01 e in the median, and by about 0.3 e at most, in perchlorates, where our DFT code's match a calculation with all the electrons."}, "notes": ["A Bader charge is not an oxidation state: in a salt it's usually smaller, and in an alloy it also counts how the atoms share the space.", "Our own script averages the atoms' charges, and gives any maximum of the density on a bond between two like atoms of a non-metal or metalloid to those atoms.", "The values leave out spin–orbit coupling.", "The remaining notes are on the crystal's structure and ground state.", "The ground state's moments on uranium are the spins alone, without the orbital moments that spin–orbit coupling brings. The real moments on uranium, and their order, may be quite different, or they may vanish.", "In our tests on UO₂, CeO₂ and CeF₃, the gap in r²SCAN+U was about 1 to 3 eV too narrow (against the measured gaps in Chen and Kaltsoyannis, J. Phys. Chem. C 126, 11426, 2022; Lukens et al., Chemical Science, 2023; and Itoh et al., Journal of Luminescence, 2009).", "With spin–orbit coupling a gap in r²SCAN+U is usually too narrow, so it needn't be nearer the real one than the gap without.", "r²SCAN+U can choose the wrong magnetic order, or give one to a crystal that really has none."], "caution": "The crystal's structure or ground state is in some doubt; see the notes after the results.", "structure": {"cell": {"a": 7.067, "b": 12.261, "c": 7.153, "beta": 110.72}, "sites": [["Na", "2a", 0, 0, 0], ["U", "2b", 0, 0.1748, 0.5], ["Br", "4c", 0.2356, 0.3288, 0.7374], ["Br", "4c", 0.2367, 0.0186, 0.7364], ["Br", "4c", 0.2352, 0.1734, 0.2747]], "relaxed_in": "r²SCAN+U (U = 1 eV on uranium)", "starting_structure": "a calculated one, made by putting other elements into a structure from the Materials Project or the Crystallography Open Database and relaxing it with the learned potential PET-OMat"}, "values": {"mean_charges_e": {"Na": 0.88, "U": 2.31, "Br": -0.53}, "mean_basin_volumes_Å3": {"Na": 9.9, "U": 18.6, "Br": 42.2}}, "ground_state": {"method": "r²SCAN+U", "program": "our DFT code", "energy_above_hull_meV_per_atom": 12, "magnetic_order": "antiferromagnetic"}, "notes_on_the_results": {"notes": ["The basins leave out 3% of the cell, where the density is under 0.001 electrons per bohr³.", "The remaining notes are on the crystal's structure and ground state.", "The crystal lies 12 meV per atom above another structure of this formula, one built by analogy with a form of BaUI₆, in space group C2/c.", "The spins lie 7.1 Å or more apart and hardly couple, so they would be paramagnetic at all but the lowest temperatures."]}, "run_times": {"this_property": ["Our DFT code, r²SCAN+U single point with Bader charges (16 atoms, 80 k-points, spin-polarised): 39 s on 16 vCPUs (AMD EPYC)."]}}